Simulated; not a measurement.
{"formula": "CrRh5Cu2", "space_group": "I4/mmm", "property": "orbital make-up of the electronic states", "method": {"name": "r²SCAN, with Löwdin's projections of the states", "program": "our DFT code", "known_error": "In our tests on 61 crystals, our DFT code and VASP agreed within 0.05 eV on a centre and 1 point on a share nine times in ten, but another choice of orbitals often changes a share by 10 to 60% of itself, and typically moves a centre by 0.1 eV, or by 0.3 for an early metal's d and 0.7 for a metal's p."}, "notes": ["Our DFT code projects the states on free atoms' orbitals, made orthogonal by Löwdin's method, and our own script averages over energy, so counts and shares are approximate.", "A shell's centre is the mean energy of the middle 80% of its filled states, over all its element's atoms, and its marks are the means around their 10% and 90% points. Its count includes its share of the bonds, so a formally empty shell has one too.", "Energies are from the Fermi level, and states are counted down to −12 eV, or −17 for Cr 3d. A shell may have gaps between its marks, so its centre is a mean and needn't be a level. Weight in a distant band can pull a mark far out, and the centre too.", "Densities of states are of both spins, and are converged to about 5%, except beside narrow peaks and in dips. Those at the Fermi level are averaged over about 0.1 eV, so beside a steep edge they take in its tail.", "The rest of the states lies in shells that aren't named, such as most elements' outer s, or in no orbital, as between the atoms. Most metals' empty p shells aren't projected on, so their neighbours' counts and shares take in part of that weight.", "The remaining notes are on the crystal's structure and ground state.", "r²SCAN puts the magnetic metals Cr, Fe and Co too low in energy beside many of their compounds, so one that has been made can seem unstable, most of all where that element is among its competing phases.", "r²SCAN can give a metal moments that are too large, or that the real one lacks, and can choose the wrong order."], "structure": {"cell": {"a": 3.801, "c": 14.543}, "sites": [["Cr", "2a", 0, 0, 0], ["Rh", "2b", 0, 0, 0.5], ["Rh", "8g", 0, 0.5, 0.126], ["Cu", "4e", 0, 0, 0.2503]], "relaxed_in": "r²SCAN", "starting_structure": "a calculated one from the Alexandria database"}, "values": {"filled_shells": {"Cr 3d": {"electrons_per_atom": 4.9, "centre_eV": -2.34, "lower_mark_eV": -4.9, "upper_mark_eV": -0.5}, "Rh 4d": {"electrons_per_atom": 8.3, "centre_eV": -2.88, "lower_mark_eV": -5.1, "upper_mark_eV": -0.6}, "Cu 3d": {"electrons_per_atom": 9.7, "centre_eV": -2.71, "lower_mark_eV": -4.3, "upper_mark_eV": -1.2}}, "states_at_the_fermi_level_per_eV_per_atom": 0.86, "mean_states_per_eV_per_atom_in_ranges_from_the_fermi_level": {"−1.5 to 0 eV": 1.34, "−0.3 to 0 eV": 0.99, "0 to 0.3 eV": 0.77, "0 to 1.5 eV": 0.75}, "shares_at_the_fermi_level_percent": {"Rh 4d": 67, "Cr 3d": 12, "Cu 3d": 9, "the rest": 12}, "states_at_the_fermi_level_per_eV_per_atom_of_its_element": {"Cr 3d": 0.85, "Rh 4d": 0.92, "Cu 3d": 0.31}}, "ground_state": {"method": "r²SCAN", "program": "our DFT code", "energy_above_hull_meV_per_atom": 38, "magnetic_order": "ferromagnetic"}, "notes_on_the_results": {"notes": ["Within 1.5 eV of the Fermi level the density of states, per eV and atom and averaged over about 0.1 eV, is highest (1.58) at −0.85 eV. Within 1.5 eV of the Fermi level it is lowest (0.40) at the upper end of that range."]}, "run_times": {"this_property": ["Our DFT code, r²SCAN single point with density of states (8 atoms, 10×10×10 k-mesh, 18×18×18 k-mesh for the density of states, spin-polarised): 48 s on 16 vCPUs (AMD EPYC)."]}}